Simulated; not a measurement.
{"formula": "VTeSe4", "space_group": "C2/m", "property": "one free layer's structure and bands, and the energy to peel it off the crystal", "method": {"name": "r²SCAN+rVV10", "program": "dft", "known_error": "Layers with moments or a Hubbard U are all but untested against measurement, and in our tests of r²SCAN+rVV10 on others its exfoliation energies lay within the wide scatter of measurements for three crystals and 35% under the one measurement for a fourth, and of gapless layers only graphene has been compared, whose work function it put 0.3 eV too low."}, "notes": ["The layer's values leave out spin–orbit coupling.", "The free layer keeps the order of spins that it has within the crystal, and no other was tried.", "r²SCAN can give a metal moments that the real one lacks, so the layer's may be false, and so may the bands that it has with them.", "The shortest contact between the crystal's layers is Se–Se.", "The layer was relaxed with about 14 Å of vacuum between its images, keeping its symmetry, and wasn't tested for distortions or unstable vibrations. Its cell is converged to about 0.3% by its stress, with any steps made between relaxations in fixed cells.", "The space group and the ground state are the bulk crystal's, as are the sizes of the errors in the later notes, though their warnings about the method hold for the layer too.", "The remaining notes are on the crystal's structure and ground state.", "Without a U, r²SCAN+rVV10 can turn an insulating sulfide or selenide with moments into a metal, as r²SCAN did GaV₄S₈ in our tests, though most such metals had no gap in HSE06 either.", "r²SCAN+rVV10 can give a metal moments that are too large, or that the real one lacks, and can choose the wrong order."], "caution": "Some of these results are doubtful; see the notes after them.", "values": {"exfoliation_energy_meV_per_Å2": 19.6, "exfoliation_energy_meV_per_atom": 80, "layer_band_gap_eV": 0.0, "layer_states_at_fermi_level_per_eV_per_atom": 0.17, "layer_band_overlap_eV": 0.33, "layer_work_function_eV": 5.54, "layer_magnetic_order": "ferromagnetic", "layer_net_moment_μB_per_formula_unit": 1.09, "layer_thickness_between_outermost_nuclei_Å": 3.11, "layer_strain_when_freed_percent": {"least": -0.5, "greatest": -0.2}, "layer_spacing_in_the_crystal_Å": 5.97, "shortest_contact_between_layers_Å": 3.51}, "structure": {"free_layer": {"layer_group_in_its_standard_setting": "p2/m11", "cell": {"a": 3.66, "b": 6.639, "gamma": 90.0}, "columns": ["element", "x", "y", "height_Å", "moment_within_its_sphere_μB"], "atoms": [["V", 0.0, 0.0, 0.0, 1.5], ["Te", 0.5, 0.5, 0.0, 0.02], ["Se", 0.0, 0.3038, -1.557, -0.08], ["Se", 0.5, 0.8473, -1.449, -0.15], ["Se", 0.5, 0.1527, 1.449, -0.15], ["Se", 0.0, 0.6962, 1.557, -0.08]], "relaxed_in": "r²SCAN+rVV10"}, "bulk_crystal": {"cell": {"a": 13.504, "b": 3.667, "c": 6.671, "beta": 117.94}, "sites": [["V", "2a", 0, 0, 0], ["Te", "2d", 0, 0.5, 0.5], ["Se", "4i", 0.1305, 0, 0.8197], ["Se", "4i", 0.3788, 0, 0.7317]], "relaxed_in": "r²SCAN+rVV10", "starting_structure": "a calculated one from the Alexandria database"}}, "ground_state": {"method": "r²SCAN+rVV10", "program": "dft", "energy_above_hull_meV_per_atom": 24, "magnetic_order": "ferromagnetic", "kind_of_order_is_decided_in_this_method": false}, "notes_on_the_results": {"notes": ["The layer's bands overlap only slightly, and the method makes gaps too narrow, so the real layer may have one.", "The remaining notes are on the crystal's structure and ground state.", "The magnetic order is undecided, since the lowest states are too close to rank with confidence."]}, "run_times": {"this_property": ["r²SCAN+rVV10 single point, 11 runs (6 atoms, spin-polarised): from 10 s (135 k-points, cell with vacuum) to 3.3 min (1,485 k-points) on 16 vCPUs, summing to 9.1 min.", "r²SCAN+rVV10 relaxation in a fixed cell, 4 runs (6 atoms, 135 k-points, spin-polarised, cell with vacuum): from 13 s (5 steps) to 18 s (4 steps) on 16 vCPUs (AMD EPYC), summing to 59 s.", "r²SCAN+rVV10 single point with band energies, 4 runs (6 atoms, 135 k-points, spin-polarised, cell with vacuum): from 13 s (bands at 43 k-points) to 25 s (bands at 16 k-points) on 16 vCPUs, summing to 81 s.", "Together these used 3.1 vCPU-hours."]}}